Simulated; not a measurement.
{"formula": "AgPb4O4Cl", "space_group": "P4/n", "property": "electric field gradients and quadrupole couplings", "method": {"name": "r²SCAN+rVV10", "program": "dft", "known_error": "In our tests on 74 crystals, 83 quadrupole couplings of various elements lay typically 10% from the measured ones, and within 25% four times in five, though small ones can be far off."}, "notes": ["The gradients are for atoms at rest. Vzz is the tensor's principal value of largest size. A coupling is the size of eQVzz/h, for the isotope's tabulated quadrupole moment Q (Stone, IAEA, INDC(NDS)-0833, 2021).", "Spin–orbit coupling is left out, which can move the gradients at and beside Pb. In our tests it moved some heavy elements' by next to nothing, and Bi's in Bi₂Se₃ by over half.", "We haven't compared a gradient at Pb with measurement, so the known error doesn't cover it.", "The remaining notes are on the crystal's structure and ground state.", "r²SCAN+rVV10 puts Cu's and Ag's filled d levels too high, so such a compound's gap is typically 0.8 to 1.5 eV too narrow, and can close.", "With spin–orbit coupling a gap in r²SCAN+rVV10 is usually too narrow, so it needn't be nearer the real one than the gap without."], "structure": {"origin_choice": 2, "cell": {"a": 8.156, "c": 6.251}, "sites": [["Ag", "2c", 0.25, 0.25, 0.0873], ["Pb", "8g", 0.063, 0.603, 0.2357], ["O", "8g", 0.0069, 0.8412, 0.081], ["Cl", "2c", 0.25, 0.25, 0.4943]], "relaxed_in": "r²SCAN+rVV10", "starting_structure": "a measured one from the Crystallography Open Database"}, "values": {"sites": {"Ag": {"Vzz_1e21_V_per_m2": -1.74, "asymmetry": 0.0}, "Pb": {"Vzz_1e21_V_per_m2": -41.1, "asymmetry": 0.57}, "O": {"Vzz_1e21_V_per_m2": -3.35, "asymmetry": 0.16, "isotope": "17O", "quadrupole_coupling_size_MHz": 2.08, "highest_NQR_line_MHz": 0.62}, "Cl": {"Vzz_1e21_V_per_m2": 5.92, "asymmetry": 0.0, "Vzz_axis": "along c (towards a neighbouring Ag)", "isotope": "35Cl", "quadrupole_coupling_size_MHz": 11.7, "highest_NQR_line_MHz": 5.84}}}, "ground_state": {"method": "r²SCAN+rVV10", "program": "dft", "energy_above_hull_meV_per_atom": 11, "magnetic_order": "none"}, "notes_on_the_results": {"notes": ["By Löwdin's projections, Cl's p orbital along the axis of Vzz holds 1.80 electrons, and the two across it 1.86 each on average. These counts move charge from anions to cations, so they compare only between sites with like neighbours, and to about 0.03 electron. In our tests an imbalance of under 0.2 electron followed the gradient poorly."]}, "run_times": {"this_property": ["r²SCAN+rVV10 single point with electric field gradients (20 atoms, 96 k-points): 12 s on 16 vCPUs (AMD EPYC).", "r²SCAN+rVV10 single point (20 atoms, 96 k-points): 14 s on 16 vCPUs (AMD EPYC).", "Together these used 6.9 vCPU-minutes."]}}